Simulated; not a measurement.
{"defect": "a vacancy of N", "passivant": "H", "place": "1.2 Å into the amorphous Si₃N₄ from interface 1, the Ga face, (0001), of GaN under Si₃N₄", "stack": "Si₃N₄ on the polar faces of GaN", "series": ["the passivants of one N vacancy (at N253, a vacancy of N) in a stack of Si₃N₄ on the polar faces of GaN, by the passivant", "H at the N vacancy of amorphous Si₃N₄ in a stack of Si₃N₄ on the polar faces of GaN, by its depth at interface 1, the Ga face, (0001), of GaN under Si₃N₄", "H, at the vacancy that N253 leaves in a stack of Si₃N₄ on the polar faces of Al₀.₂₅Ga₀.₇₅N, and in stacks of the same bonding, by the channel's share of Al"], "model": "The clean cell has 292 atoms and is 11.5 × 11.5 Å in the plane. It repeats 12 Å of GaN and 11 Å of amorphous Si₃N₄, with no vacuum. In the plane the GaN has r²SCAN's lattice constant (a = 3.184 Å). The film is one small network of about 3.0 g/cm³, which stands in for the glass. 10% of its atoms are H, which its band edges and permittivity leave out. Interface 1 has 13 Ga–N bonds to the film. Interface 2 has seven N–Si bonds to the film, with three threefold N atoms left unbonded to it. Both faces' bonding was chosen by counting electrons, to fill every bond and to offset the crystal's polarisation. In r²SCAN the highest filled level, which lies mostly on N in the film, is 0.4 eV over the channel's valence edge. The cell has one twofold N atom, five fourfold N atoms and one fivefold Si atom. The cell is one of 48 networks that were annealed by switching bonds under a model of springs, with 21 H atoms on chosen sorts of site. The learned potential PET-MAD relaxed the lowest, and r²SCAN chose among eight for a low energy, a clean gap, a small field in the channel and a usual density. The cell was aged until 47 anneals and pushes with PET-MAD proposed nothing that r²SCAN put 0.01 eV lower. r²SCAN then relaxed its atoms and its period. A real interface has many local structures, and this is only one.", "method": "Plane-wave PAW DFT in our DFT code, with waves that fade out about a cutoff of 510 eV and end at 561, the one k-point (¼, ¼, ¼) and 0.01 eV of Gaussian smearing. The meta-GGA r²SCAN and the screened hybrid HSE06 each relaxed all the atoms, at a fixed lattice. The learned potential PET-MAD, which knows no charge, relaxed 72 starts of the bare defect and 44 with the passivant, and proposed their forms. Rough neutral single points, and then the relaxed states' orbitals, suggested which charges could be stable with the Fermi level between about 0.0 and 4.8 eV on HSE06's scale below. No charge past ±4 was tried, nor past ±2 in a cell that differs from the clean one only by an O atom or an added H. r²SCAN relaxed the likeliest forms, and any that were built by rule, with the charge +3, +2, +1, 0, −1, −2, −3 or −4 when bare and +4, +2, +1, 0, −1 or −2 with the passivant. In each charge that the bare defect or the passivated one held, it also relaxed any new form among the lowest two that another learned potential found from those forms and 32 or more distortions. For the bare and the passivated defect that search had two rounds, whose starts and forms are counted together, repeats included. The second had more and other distortions, and handed up to twice as many forms to r²SCAN. At the last, a form in which the passivant had left the vacancy also counted if its charge lay at either of them. Where the passivant lay over 1.2 Å above or below the vacancy, and the fitted dipole put the charge towards that, the model of the images was centred where that dipole was least, of five points from one to the other. At the last, one or more charges were also relaxed from the next charge's atoms. HSE06 relaxed the lowest of them, and further starts. Each charge's lowest state was then solved again with a free spin and a search for lower electronic states. A charge counts only if it stays at the defect, and its periodic images are removed by this study's own solution of Komsa and Pasquarello's model for layered dielectrics. The single points are only of the charges that HSE06 holds. So small a cell can't show a shallow level. A layer's band edges are calculated apart, in the same functional on a k-mesh, and lined up by the potential at its inner atoms. They are the bulk material's, and lack a thin layer's confinement, though a monolayer's are those of the lone sheet. A crystal's have r²SCAN's shift from spin–orbit coupling, which nothing else has, and a glass's lie in the tails of its bands. No energy has vibrations or temperature.", "known_errors": "Against 10 measured activation energies of H₂'s reaction with dangling bonds and of the H's loss, with zero-point terms, HSE06 was 0.35 eV off on average (16% of their size). That missed our marks, but beat predicting no change between like cases. The others' mean misses were: HISS 0.36 eV (17%), r²SCAN 0.39 eV (18%). At the Si and Ge of a channel, its barriers counted from H₂ in the gas were on average 0.33 eV too low (21%), and its energies to free an H atom 0.48 eV too high (18%). Some of the measured barriers count from H₂ dissolved in the oxide, which could move that first error by 0.1 eV (6%) either way. Those are all in Si, SiGe, SiC or SiO₂, and no other material's, passivant's or step's energy was checked. r²SCAN's anharmonic X–H stretches were on average 2.6% from 12 measured ones, some of them on free surfaces. That failed our check, as it did no better between like cases than predicting no change. Against 10 measured levels of dangling bonds at Si and SiC under SiO₂, HSE06 was 0.58 eV off on average (28% of the gap). That failed our check, as it did no better between like cases than predicting no change. On Si its +1/0 levels were on average 0.31 eV too low (28%), and its 0/−1 levels 0.13 eV too high (12%). On SiC those of a C adatom over a second-layer C, which may not be the measured centre, were 2.01 eV too high (62%). On the hollow site, which was tried afterwards, its +1/0 level was 0.43 eV too low (13%), and its 0/−1 level 0.92 eV too high (28%). Against 46 measured levels of main-group defects in bulk crystals, placed in the middle of such stacks' channels, HSE06 gave a value for 43, and was 0.13 eV off on average (7% of the gap). That missed our marks, but beat predicting no change between like cases. Against 24 measured levels of transition metals placed likewise, HSE06 was 0.18 eV off on average (13% of the gap). That passed our check. Against 9 measured levels in insulators, which are less surely assigned, HSE06 gave a value for 7, and was 0.54 eV off on average (8% of the insulator's calculated gap), mostly too low. That missed our marks, but beat predicting no change between like cases. Against 36 measured valence offsets at insulators, HSE06 was 0.73 eV off on average (36% of their size), mostly too low. That missed our marks, but beat predicting no change between like cases. HSE06's isotropic hyperfine couplings were a median of 22% from 9 measured ones. That missed our marks, but beat predicting no change between like cases. This stack's HSE06 barrier for holes from amorphous Si₃N₄ into GaN, at its (0001) face, is 0.10 eV (23%) over the median of 4 laboratories' measurements, which span 1.6 eV. This stack's HSE06 barrier for holes from GaN into amorphous Si₃N₄, at its (000-1) face, is 0.51 eV (11% of the latter layer's calculated gap) under the median of 2 laboratories' measurements. At the nitride's K centre (a dangling bond on Si with three N behind it), HSE06 had the neutral's spin on that Si, as measured, at 6 of 6 sites, and the measured negative U at 2 of 6 sites (with no value at 1). The mean of its two levels was 1.22 eV too low (27% of the gap). This is no independent check. A 4×4 k-mesh moved r²SCAN's formation energies of seven defects by up to 0.03 eV (about 1%) in a stack on Si that is 12 Å wide, and a Si vacancy's by 0.18 eV (about 5%) in one of 11 Å. The search for forms had one round unless the method says two, and it can miss a lower one, above all in a glass. After one round, a harder search put some charge over 0.1 eV lower in r²SCAN in 18 of 70 random defects, by 0.55 eV on average (19% of those formation energies) and up to 1.3. After two, a third round did so in 8 of 50 others, by 0.47 eV on average (23% of those formation energies) and up to 1.0. A state with fewer than two unpaired electrons had our DFT code's light search for lower electronic states, and its standard one lowered none of 180 such states. In 139 defects, VASP's r²SCAN levels on the same structures differed by 0.02 eV on average (0.8% of the first layer's HSE06 gap). In 73 cases drawn at random, a wider search from another seed found a passivated form over 0.1 eV lower in r²SCAN for 21, by up to 3.44 eV (74% of its binding energy). In 69 cases, VASP's r²SCAN binding energy on the same structures differed by 0.03 eV on average (0.5%).", "notes": ["In HSE06's charge +2 the passivant has left the vacancy's neighbours, and bonds only to N276. That charge's energies and levels are those of the open vacancy with the passivant beside it.", "In HSE06's charge +1 the passivant has left the vacancy's neighbours, and bonds only to N276. That charge's energies and levels are those of the open vacancy with the passivant beside it.", "The lone interstitial: In HSE06's charge +1 it brings the new bonds N175–H293 and Si224–N239.", "In HSE06 the valence band of amorphous Si₃N₄ reaches into the gap of GaN, to 0.50 eV, so a level or a Fermi level under that lies in that band.", "Bare: The defect may have further levels in its own layer's wider gap, since a charge whose orbital lies in the bands of GaN can't be kept on it here.", "Bare: A level within about 1 eV of an edge of amorphous Si₃N₄ may be that of a carrier which the glass traps by itself, beside the defect.", "With the passivant: The defect may have further levels in its own layer's wider gap, since a charge whose orbital lies in the bands of GaN can't be kept on it here."], "conventions": "Edges, levels and orbitals count from each functional's own valence edge of GaN, where that layer comes nearest to the bare defect, though a lone interstitial inside that layer counts from the edge at its own place. A built-in field makes that edge vary with depth, which moves any energy that changes the charge. A binding energy is what it takes to remove the passivant, and a reaction energy is negative where passivation gives energy off. An energy at an edge or at mid-gap has the Fermi level there in GaN, and each defect in its lowest held charge. Atoms keep their numbers in the clean stack, added ones follow those, and z runs across the layers. Each near atom is at its periodic image nearest the defect, so a bond may cross the cell's edge. An IAO charge is an atom's charge in our DFT code's intrinsic atomic orbitals.", "band_edges_eV": {"HSE06": {"GaN": {"valence": 0.0, "conduction": 3.21}, "amorphous Si₃N₄": {"valence": 0.5, "conduction": 4.94}}, "HISS": {"GaN": {"valence": 0.0, "conduction": 4.06}, "amorphous Si₃N₄": {"valence": 0.4, "conduction": 5.68}}, "TASK": {"GaN": {"valence": 0.0, "conduction": 3.11}, "amorphous Si₃N₄": {"valence": 0.57, "conduction": 5.08}}, "r²SCAN": {"GaN": {"valence": 0.0, "conduction": 2.36}, "amorphous Si₃N₄": {"valence": 0.56, "conduction": 4.12}}, "G₀W₀ from HSE06, in the bulk crystal, on HSE06's scale, with no like correction to the defect's levels": {"known_error": "G₀W₀'s edges aren't shown to be better than the hybrids'. It has no vertex terms or vibrations, its gap of Si is 1.41 eV, or 26% over the 1.12 measured at room temperature, and a start from r²SCAN made seven crystals' gaps 6 to 15% narrower.", "GaN": {"valence": -0.8, "conduction": 3.11}}}, "binding_energy_eV": {"against a free H atom": {"with both in charge +2": {"HSE06": 3.9, "HISS": 3.98, "r²SCAN": 3.9}, "with both in charge +1": {"HSE06": 2.38, "HISS": 2.38, "r²SCAN": 2.41}, "with both in charge 0": {"HSE06": 3.0, "HISS": 3.12, "r²SCAN": 3.02}, "at the valence edge": {"HSE06": 2.74, "HISS": 2.38, "r²SCAN": 3.39}, "at mid-gap": {"HSE06": 2.85, "HISS": 2.87, "r²SCAN": 2.7}, "at the conduction edge": {"HSE06": 2.68, "HISS": 2.41, "r²SCAN": 2.97}}, "against interstitial H, as found at one place 1.8 Å into the amorphous Si₃N₄": {"at the valence edge, where HSE06 gives that the charge +1": {"HSE06": -2.98}, "at mid-gap, where HSE06 gives that the charge +1": {"HSE06": -1.27, "r²SCAN": -1.27}, "at the conduction edge, where HSE06 gives that the charge +1": {"HSE06": 0.16, "r²SCAN": 0.17}}}, "reaction_energy_at_mid-gap_eV": {"exchanging atoms with H₂ molecules": {"HSE06": -0.59, "HISS": -0.6, "r²SCAN": -0.37}}, "effect on the gap of GaN": {"bare, it has a deep level in the gap; with the passivant, it has a deep level in the gap, but in charge +2 and +1 the passivant has left the vacancy": ["HSE06", "r²SCAN"], "bare, it has a deep level in the gap; with the passivant, it has a deep level in the gap, but in charge +2 the passivant has left the vacancy": ["HISS", "TASK"]}, "lowest_held_charges_as_the_Fermi_level_rises_through_that_gap": {"bare": {"HSE06": ["+3", "+1", "0", "−1"], "HISS": ["+3", "+1", "0", "−1"], "TASK": ["+3", "+1", "0", "−1"], "r²SCAN": ["+3", "+1", "0", "−1"]}, "passivated": {"HSE06": ["+2", "+1", "0"], "HISS": ["+2", "0"], "TASK": ["+2", "0"], "r²SCAN": ["+2", "+1", "0"]}}, "charge_transition_levels_eV": {"bare": {"+3/+2, which are never the lowest together in HSE06": {"HSE06": 1.16, "HISS": 1.6, "TASK": 0.62, "r²SCAN": 0.5}, "+3/+1": {"HSE06": 0.86, "HISS": 1.26, "TASK": 0.3, "r²SCAN": 0.25}, "+2/+1, which are never the lowest together in HSE06": {"HSE06": 0.56, "HISS": 0.92, "TASK": -0.02, "r²SCAN": -0.01}, "+1/0": {"HSE06": 2.71, "HISS": 3.15, "TASK": 2.38, "r²SCAN": 2.13}, "0/−1": {"HSE06": 2.89, "HISS": 3.35, "TASK": 2.46, "r²SCAN": 2.31}}, "passivated": {"+2/+1": {"HSE06": 2.07, "HISS": 2.51, "TASK": 1.68, "r²SCAN": 1.48}, "+1/0": {"HSE06": 2.1, "HISS": 2.41, "TASK": 1.34, "r²SCAN": 1.51}}}, "agreement_of_the_functionals": {"spread_of_the_binding_energy_at_mid-gap": "0.17 eV, or 6% of HSE06's binding energy", "all_give_the_reaction_with_the_elements_one_sign": true}, "bare_at_mid-gap_in_HSE06": [{"charge": "+1", "net_spin_moment_mu_B": 0, "atoms": [{"atom": "Si211", "bonds_angstrom": {"N276": 1.698, "N275": 1.735, "N151": 1.791}, "bond_angles_degrees": [110.1, 110.7, 115.5], "iao_charge": 1.22, "iao_charge_in_the_clean_stack": 1.47}, {"atom": "Si198", "bonds_angstrom": {"N243": 1.707, "N238": 1.724, "N262": 1.749}, "bond_angles_degrees": [103.1, 106.7, 125.3], "iao_charge": 1.23, "iao_charge_in_the_clean_stack": 1.47}, {"atom": "Ga149", "bonds_angstrom": {"N135": 1.946, "N133": 1.954, "N123": 1.958}, "bond_angles_degrees": [106.2, 109.8, 110.7], "iao_charge": 0.58, "iao_charge_in_the_clean_stack": 0.84}], "distances_across_the_defect_angstrom": {"Si198–Ga149": 2.87, "Si211–Ga149": 2.91, "Si211–Si198": 3.05}, "largest_move_of_a_host_atom_angstrom": {"within 5 Å": 0.14, "beyond": 0.04}, "localised_orbitals": [{"eV": 3.34, "spin": "both", "filling": 0.0, "share_on_the_near_atoms": 0.83, "largest_shares": {"Si211": 0.26, "Si198": 0.21, "Ga149": 0.09, "N276": 0.07}}, {"eV": 4.19, "spin": "both", "filling": 0.0, "share_on_the_near_atoms": 0.4, "largest_shares": {"Ga149": 0.1, "Si198": 0.08, "Si211": 0.05, "N135": 0.04}}], "included_correction_for_periodic_images_eV": 0.12}], "passivated_in_HSE06": [{"charge": "+2", "net_spin_moment_mu_B": 0, "atoms": [{"atom": "H293", "bonds_angstrom": {"N276": 1.043}, "iao_charge": 0.31}], "new_bonds_angstrom": {"N276–H293": 1.04}, "largest_move_of_a_host_atom_angstrom": {"within 5 Å": 0.17, "beyond": 0.21}, "included_correction_for_periodic_images_eV": 0.46, "near_atoms_angstrom": {"Si211": [0.41, -1.11, 0.19], "N275": [0.26, -1.13, 1.94], "Ga149": [-0.68, -0.08, -2.19], "N276": [2.19, -0.93, -0.27], "Si198": [-2.6, -0.6, 0.18], "N240": [2.13, 1.75, -0.05], "N151": [0.0, -2.74, -0.45], "N262": [-2.31, -0.03], "Si225": [-1.0, -0.34, 2.88], "N242": [-0.16, 2.68, 1.66], "N135": [-0.27, 1.76, -2.61], "Si218": [3.11, 0.43, 0.5], "H293": [2.67, -1.84, -0.07], "N123": [0.62, -1.32, -2.93], "Si229": [1.54, 2.61, 1.24], "Ga142": [1.59, 2.16, -2.03], "Ga141": [2.38, -0.89, -2.32]}}, {"charge": "+1", "net_spin_moment_mu_B": 1, "atoms": [{"atom": "H293", "bonds_angstrom": {"N276": 1.042}, "iao_charge": 0.31}, {"atom": "Si211", "bonds_angstrom": {"N275": 1.76, "N151": 1.824, "N276": 1.85}, "bond_angles_degrees": [103.9, 107.0, 111.4], "iao_charge": 0.99, "iao_charge_in_the_clean_stack": 1.47}], "new_bonds_angstrom": {"Ga149–Si198": 2.65, "N276–H293": 1.04}, "largest_move_of_a_host_atom_angstrom": {"within 5 Å": 0.29, "beyond": 0.17}, "hirshfeld_spins": {"Si211": 0.27, "Si198": 0.24, "Ga149": 0.1, "N133": 0.05}, "hyperfine_couplings_MHz": [{"atom": "Si211", "isotope": "Si-29", "isotropic": -684.5, "principal_values": [-755.4, -649.9, -648.2]}, {"atom": "Si198", "isotope": "Si-29", "isotropic": -399.5, "principal_values": [-460.2, -370.1, -368.2]}, {"atom": "Ga149", "isotope": "Ga-69", "isotropic": -130.2, "principal_values": [-159.7, -146.4, -84.4]}, {"atom": "N238", "isotope": "N-14", "isotropic": 22.6, "principal_values": [20.4, 20.6, 26.7]}], "localised_orbitals": [{"eV": 1.47, "spin": "up", "filling": 1.0, "share_on_the_near_atoms": 0.75, "largest_shares": {"Si211": 0.24, "Si198": 0.22, "Ga149": 0.1, "N133": 0.06}}, {"eV": 3.22, "spin": "down", "filling": 0.0, "share_on_the_near_atoms": 0.74, "largest_shares": {"Si211": 0.25, "Si198": 0.21, "Ga149": 0.12, "N133": 0.05}}], "included_correction_for_periodic_images_eV": 0.13}, {"charge": "0", "net_spin_moment_mu_B": 0, "atoms": [{"atom": "H293", "bonds_angstrom": {"Si211": 1.458}, "iao_charge": -0.16}], "new_bonds_angstrom": {"Ga149–Si198": 2.5, "Si211–H293": 1.46}, "largest_move_of_a_host_atom_angstrom": {"within 5 Å": 0.35, "beyond": 0.11}, "localised_orbitals": [{"eV": 1.08, "spin": "both", "filling": 1.0, "share_on_the_near_atoms": 0.6, "largest_shares": {"Si198": 0.2, "Ga149": 0.15, "N243": 0.12, "H293": 0.1}}], "included_correction_for_periodic_images_eV": 0.0}], "hydrogen's_vibrations_in_r²SCAN": {"charge": "+2", "stretches_with_only_that_bond's_atoms_moving_per_cm": [{"bond": "N276–H293", "length_angstrom": 1.048, "with_H": {"harmonic": 2932, "anharmonic_fundamental": 2615}, "with_D": {"harmonic": 2142, "anharmonic_fundamental": 1977}}], "harmonic_modes_of_its_H_with_all_other_atoms_held_per_cm": [1016, 1219, 2837], "their_zero_point_energy_eV": {"H": 0.314, "D": 0.222}}, "higher_forms_with_the_passivant": {"charge +2": {"HSE06": [{"eV_higher": 0.17, "net_spin_moment_mu_B": 0, "new_bonds_angstrom": {"Ga149–H293": 1.94, "Si198–H293": 1.56, "Si211–N286": 2.01}}], "r²SCAN": [{"eV_higher": 0.15, "net_spin_moment_mu_B": 0, "new_bonds_angstrom": {"Ga149–H293": 1.92, "Si198–H293": 1.57, "Si211–N286": 2.04}}, {"eV_higher": 0.22, "net_spin_moment_mu_B": 0, "new_bonds_angstrom": {"H152–N185": 1.06, "Si198–H293": 1.58}, "broken_bonds_angstrom": {"N151–H152": 1.65}}, {"eV_higher": 0.28, "net_spin_moment_mu_B": 0, "new_bonds_angstrom": {"N243–H293": 1.03}}, {"eV_higher": 0.34, "net_spin_moment_mu_B": 0, "new_bonds_angstrom": {"Si211–H293": 1.59}}, {"eV_higher": 0.89, "net_spin_moment_mu_B": 0, "new_bonds_angstrom": {"N275–H293": 1.03}}, {"eV_higher": 1.23, "net_spin_moment_mu_B": 0, "new_bonds_angstrom": {"N262–H293": 1.04}}, {"eV_higher": 1.99, "net_spin_moment_mu_B": 0, "new_bonds_angstrom": {"N151–H293": 1.02, "H152–N185": 1.03}, "broken_bonds_angstrom": {"N151–H152": 1.75}}]}, "charge +1": {"HSE06": [{"eV_higher": 0.28, "net_spin_moment_mu_B": 1, "new_bonds_angstrom": {"Si211–H293": 1.52}}, {"eV_higher": 0.4, "net_spin_moment_mu_B": 1, "new_bonds_angstrom": {"Ga149–H293": 1.95, "Si198–H293": 1.53}}], "r²SCAN": [{"eV_higher": 0.2, "net_spin_moment_mu_B": 1, "new_bonds_angstrom": {"Si211–H293": 1.52}}, {"eV_higher": 0.34, "net_spin_moment_mu_B": 1, "new_bonds_angstrom": {"Ga149–H293": 1.92, "Si198–H293": 1.53}}, {"eV_higher": 1.12, "net_spin_moment_mu_B": 1, "new_bonds_angstrom": {"Ga149–Si198": 2.61, "N275–H293": 1.03}}, {"eV_higher": 1.35, "net_spin_moment_mu_B": 1, "new_bonds_angstrom": {"Ga149–Si198": 2.5, "N262–H293": 1.04}}, {"eV_higher": 2.23, "net_spin_moment_mu_B": 1, "new_bonds_angstrom": {"Ga149–Si198": 2.59, "N151–H293": 1.02, "H152–N185": 1.03}, "broken_bonds_angstrom": {"N151–H152": 1.72}}]}, "charge 0": {"HSE06": [{"eV_higher": 0.55, "net_spin_moment_mu_B": 0, "new_bonds_angstrom": {"Ga149–Si198": 2.42, "Ga149–Si211": 2.65, "N276–H293": 1.04}}], "r²SCAN": [{"eV_higher": 0.21, "net_spin_moment_mu_B": 0, "new_bonds_angstrom": {"Ga149–Si211": 2.58, "Si198–H293": 1.5}}, {"eV_higher": 0.59, "net_spin_moment_mu_B": 0, "new_bonds_angstrom": {"Ga149–Si198": 2.4, "Si198–Si211": 2.35, "N276–H293": 1.05}, "broken_bonds_angstrom": {"Si198–N238": 2.74, "Si215–N278": 2.97}}, {"eV_higher": 0.66, "net_spin_moment_mu_B": 0, "new_bonds_angstrom": {"Ga149–Si198": 2.41, "Ga149–Si211": 2.63, "N276–H293": 1.04}}, {"eV_higher": 0.69, "net_spin_moment_mu_B": 0, "new_bonds_angstrom": {"Ga149–Si198": 2.43, "Si198–Si211": 2.33, "Si215–N238": 1.78, "N243–H293": 1.03}, "broken_bonds_angstrom": {"Si198–N238": 2.78, "Si215–N278": 2.97}}, {"eV_higher": 1.53, "net_spin_moment_mu_B": 0, "new_bonds_angstrom": {"Ga149–Si198": 2.42, "Si198–Si211": 2.33, "N275–H293": 1.03}, "broken_bonds_angstrom": {"Si198–N238": 2.79, "Si215–N278": 2.98}}, {"eV_higher": 1.75, "net_spin_moment_mu_B": 0, "new_bonds_angstrom": {"Ga149–Si198": 2.38, "Si198–Si211": 2.33, "N262–H293": 1.05}, "broken_bonds_angstrom": {"Si198–N238": 2.85, "Si215–N278": 2.97}}]}}, "charges_tried_and_not_held_with_the_passivant": {"r²SCAN": {"−1": "an electron lay in the stack's own empty states, wholly or in part"}}, "run_times": ["r²SCAN relaxation in our DFT code, 97 runs (291 to 293 atoms): 60 to 1,268 s each on 16 vCPUs (AMD EPYC, AMD EPYC 9755, Intel Xeon).", "search of the defect's forms with the learned potential PET-MAD, 6 runs (291 to 293 atoms): 165 to 704 s each on 16 vCPUs (AMD EPYC, Intel Xeon).", "r²SCAN single point with a search for lower states in our DFT code, 15 runs (291 to 293 atoms): 124 to 711 s each on 16 vCPUs (AMD EPYC, Intel Xeon).", "r²SCAN rough single points on the proposed forms in our DFT code, 13 runs (291 to 293 atoms): 73 to 324 s each on 16 vCPUs (AMD EPYC, Intel Xeon).", "relaxations with a learned potential, and not DFT, 22 runs (291 to 293 atoms): 6 to 21 s each on one shared H100.", "HSE06 relaxation in our DFT code, 5 runs (291 to 292 atoms): 331 to 752 s each on 16 vCPUs (AMD EPYC, Intel Xeon).", "HSE06 single point with a search for lower states in our DFT code (292 atoms): 599 s on 32 vCPUs (AMD EPYC).", "HSE06 relaxation in our DFT code, 7 runs (291 to 293 atoms): 15 to 31 s each on one H200.", "HSE06 single point with a search for lower states in our DFT code, 8 runs (291 to 293 atoms): 36 to 49 s each on one H200.", "r²SCAN relaxation in our DFT code, 6 runs (292 atoms): 12 to 26 s each on one H100.", "r²SCAN single point with a search for lower states in our DFT code, 2 runs (292 atoms): 14 to 15 s each on one H100.", "HSE06 relaxation in our DFT code, 8 runs (292 atoms): 16 to 39 s each on one H100.", "HSE06 single point with a search for lower states in our DFT code, 4 runs (292 atoms): 38 to 62 s each on one H100.", "HISS single point with a search for lower states in our DFT code, 5 runs (291 atoms): 49 to 68 s each on one H200.", "HISS single point with a search for lower states in our DFT code (292 atoms): 620 s on 32 vCPUs (AMD EPYC).", "TASK single point with a search for lower states in our DFT code, 6 runs (291 to 292 atoms): 135 to 357 s each on 16 vCPUs (AMD EPYC, Intel Xeon).", "HISS single point with a search for lower states in our DFT code, 3 runs (292 atoms): 53 to 54 s each on one H100.", "TASK single point with a search for lower states in our DFT code, 3 runs (292 atoms): 13 to 16 s each on one H100.", "r²SCAN displacements of hydrogen in our DFT code (292 atoms): 461 s on 16 vCPUs (AMD EPYC)."]}